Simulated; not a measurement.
{"formula": "MoFeRhPt", "space_group": "I-4m2", "property": "optical response and colour of a metal", "method": {"name": "r²SCAN", "program": "dft", "known_error": "In our tests on 21 metals, its reflectance near 633 nm missed the measured one by 4 percentage points in the median, but by 19 to 28 in copper, TiN and AuAl₂, and in an earlier test by 38 in VN."}, "notes": ["The spectrum is that of independent particles, without local fields or spin–orbit coupling. The free electrons' damping isn't calculated, but taken as 0.1 eV. The transitions between bands are smeared by 0.1 eV, and their lifetimes, which would smooth peaks and dips, are left out.", "A reflectance is a flat surface's at normal incidence, and the colour is that of its mirror reflection in daylight. They and ε are means over polarisations. The film is free-standing and has that mean ε, and the sunlight is AM1.5G. The sphere is far smaller than the wavelength, and a value for a range is a mean over photon energy.", "These are the figures of the magnetic order that is given, and can change much with that order. The plasma energy and colour can be far off if the moments are false.", "The lowest plasmon is taken as the first energy at which ε₁ rises through zero with an ε₂ under 2, or under 5 if that zero is sharp.", "The remaining notes are on the crystal's structure and ground state.", "r²SCAN puts the magnetic metals Cr, Fe and Co too low in energy beside many of their compounds, so one that has been made can seem unstable, most of all where that element is among its competing phases.", "r²SCAN can give a metal moments that are too large, or that the real one lacks, and can choose the wrong order."], "values": {"unscreened_plasma_energy_of_free_electrons_eV": 4.78, "least_unscreened_plasma_energy_over_polarisations_eV": 4.72, "polarisation_of_plasmon_and_onset": "none, as they are those of the mean ε", "lowest_plasmon_eV": null, "interband_onset_eV": null, "reflectance_percent": {"450 nm": 62, "550 nm": 61, "633 nm": 61, "650 nm": 61}, "permittivity_at_633_nm": {"ε1": 6.3, "ε2": 37}, "interband_ε2": {"0.5 eV": 37, "0.75 eV": 31, "1 eV": 36, "1.25 eV": 43, "1.5 eV": 44, "2 eV": 37, "3 eV": 30, "5 eV": 8.7}, "colour_CIELAB": {"L*": 83, "a*": 0, "b*": 0, "C*": 1}, "sunlight_absorbed_by_an_opaque_piece_percent": 38, "daylight_through_a_10_nm_film_percent": 11, "width_of_hyperbolic_range_eV": 0.0, "absorption_of_a_small_sphere_in_water_um2_per_um3": {"400 to 700 nm": 7.4, "700 to 1350 nm": 2.9}, "mean_interband_ε2_from_800_to_2500_nm": 38}, "structure": {"cell": {"a": 3.838, "c": 7.672}, "sites": [["Mo", "2a", 0, 0, 0], ["Fe", "2b", 0, 0, 0.5], ["Rh", "2c", 0, 0.5, 0.25], ["Pt", "2d", 0, 0.5, 0.75]], "relaxed_in": "r²SCAN", "starting_structure": "a calculated one from the Alexandria database"}, "ground_state": {"method": "r²SCAN", "program": "dft", "energy_above_hull_meV_per_atom": 43, "magnetic_order": "ferrimagnetic"}, "notes_on_the_results": {"notes": ["The free electrons' plasma energy is 4.78 eV (4.8 across c and 4.7 along c). The mean ε₁ first rises through zero at 0.75 eV, but with an ε₂ of 36 that is too damped to count as a plasmon. The mean ε has no plasmon up to 24 eV.", "Up to 8 eV, the mean ε₂ of the transitions between bands has a local peak of 46 at 1.4 eV. It is already over 1 at 0.3 eV, the lowest energy that is looked at, so no onset is given.", "At 633 nm, depending on the polarisation, it reflects 64% across c and 56% along c, a contrast of 7 points by the unrounded values.", "The absorption of a small sphere of it in water has no strong, clear peak between 0.5 and 5 eV, but rises to 55 μm² per μm³ by 5 eV. The sphere's plasmon needs ε₁ near −3.5 and a small ε₂.", "From 2.31 eV to 3.16 eV, ε₁ is negative for one polarisation and positive for another, and that is the widest of several such stretches. But to count as hyperbolic it has to be larger in size than ε₂ in both, and no such range is 0.05 eV wide. Within that stretch it comes nearest at 2.83 eV, where ε is −6.0 + 31i across c and 6.4 + 33i along c."]}, "run_times": {"this_property": ["r²SCAN single point with independent-particle optics (4 atoms, 3,456 k-points, 73 bands, k·p interpolation between the k-points, spin-polarised): 3.8 min on 4 vCPUs (AMD EPYC)."]}}